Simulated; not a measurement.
{"formula": "Ir3PdGa4", "space_group": "P4/mmm", "property": "orbital make-up of the electronic states", "method": {"name": "r²SCAN, with Löwdin's projections of the states", "program": "our DFT code", "known_error": "In our tests on 61 crystals, our DFT code and VASP agreed within 0.05 eV on a centre and 1 point on a share nine times in ten, but another choice of orbitals often changes a share by 10 to 60% of itself, and typically moves a centre by 0.1 eV, or by 0.3 for an early metal's d and 0.7 for a metal's p."}, "notes": ["Our DFT code projects the states on free atoms' orbitals, made orthogonal by Löwdin's method, and our own script averages over energy, so counts and shares are approximate.", "A shell's centre is the mean energy of the middle 80% of its filled states, over all its element's atoms, and its marks are the means around their 10% and 90% points. Its count includes its share of the bonds, so a formally empty shell has one too.", "Energies are from the Fermi level, and states are counted down to −12 eV, or −17 for Ga 4s and Ga 4p. A shell may have gaps between its marks, so its centre is a mean and needn't be a level. Weight in a distant band can pull a mark far out, and the centre too.", "Densities of states are of both spins, and are converged to about 5%, except beside narrow peaks and in dips. Those at the Fermi level are averaged over about 0.1 eV, so beside a steep edge they take in its tail.", "The rest of the states lies in shells that aren't named, such as most elements' outer s, or in no orbital, as between the atoms. Most metals' empty p shells aren't projected on, so their neighbours' counts and shares take in part of that weight.", "These states are calculated without spin–orbit coupling, which would split Ir 5d."], "values": {"filled_shells": {"Ir 5d": {"electrons_per_atom": 8.1, "centre_eV": -3.53, "lower_mark_eV": -6.4, "upper_mark_eV": -1.6}, "Pd 4d": {"electrons_per_atom": 9.3, "centre_eV": -4.12, "lower_mark_eV": -6.4, "upper_mark_eV": -2.1}, "Ga 4s": {"electrons_per_atom": 1.0, "centre_eV": -8.49, "lower_mark_eV": -11.1, "upper_mark_eV": -3.9}, "Ga 4p": {"electrons_per_atom": 2.1, "centre_eV": -5.37, "lower_mark_eV": -9.6, "upper_mark_eV": -1.9}}, "states_at_the_fermi_level_per_eV_per_atom": 0.39, "mean_states_per_eV_per_atom_in_ranges_from_the_fermi_level": {"−1.5 to 0 eV": 0.26, "−0.3 to 0 eV": 0.37, "0 to 0.3 eV": 0.44, "0 to 1.5 eV": 0.43}, "shares_at_the_fermi_level_percent": {"Ir 5d": 50, "Ga 4p": 22, "Pd 4d": 10, "Ga 4s": 10, "the rest": 8}, "states_at_the_fermi_level_per_eV_per_atom_of_its_element": {"Ir 5d": 0.52, "Pd 4d": 0.33, "Ga 4s": 0.08, "Ga 4p": 0.17}}, "structure": {"cell": {"a": 4.337, "c": 5.962}, "sites": [["Ir", "1a", 0, 0, 0], ["Ir", "1b", 0, 0, 0.5], ["Ir", "1c", 0.5, 0.5, 0], ["Pd", "1d", 0.5, 0.5, 0.5], ["Ga", "4i", 0, 0.5, 0.2507]], "relaxed_in": "r²SCAN", "starting_structure": "a calculated one from the Alexandria database"}, "ground_state": {"method": "r²SCAN", "program": "our DFT code", "energy_above_hull_meV_per_atom": 58, "magnetic_order": "none"}, "notes_on_the_results": {"notes": ["Within 1.5 eV of the Fermi level the density of states, per eV and atom and averaged over about 0.1 eV, is highest (0.65) at +0.40 eV. It stays above half of that from −0.23 to +1.23 eV. Within 1.5 eV of the Fermi level it is lowest (0.21) at −0.65 eV."]}, "run_times": {"this_property": ["Our DFT code, r²SCAN single point with density of states (8 atoms, 384 k-points, 2,475-point k-mesh for the density of states): 36 s on 4 vCPUs (AMD EPYC)."]}}